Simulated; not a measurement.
{"formula": "Ca2AuAl7", "space_group": "P-4m2", "property": "Bader charges", "method": {"name": "r²SCAN, with Bader's analysis of the density", "program": "our DFT code", "known_error": "In our tests on over 100 crystals, our DFT code's and VASP's mean charges of an element differed by 0.01 e in the median, and by about 0.3 e at most, in perchlorates, where our DFT code's match a calculation with all the electrons."}, "notes": ["Sites are numbered by element in the order of the structure's list, and are given only where an element's atoms differ by 0.05 e or more.", "A Bader charge is not an oxidation state: in a salt it's usually smaller, and in an alloy it also counts how the atoms share the space.", "Our own script averages the atoms' charges, and gives any maximum of the density on a bond between two like atoms of a non-metal or metalloid to those atoms.", "Electrons between the atoms, as in an electride, count as an atom's unless the density has a maximum there.", "The values leave out spin–orbit coupling."], "caution": "The crystal's structure or ground state is in some doubt; see the notes after the results.", "structure": {"cell": {"a": 4.248, "c": 11.363}, "sites": [["Ca", "2g", 0, 0.5, 0.2423], ["Au", "1a", 0, 0, 0], ["Al", "1b", 0.5, 0.5, 0], ["Al", "1c", 0.5, 0.5, 0.5], ["Al", "1d", 0, 0, 0.5], ["Al", "2g", 0, 0.5, 0.6411], ["Al", "2g", 0, 0.5, 0.8667]], "relaxed_in": "r²SCAN", "starting_structure": "a calculated one from the Alexandria database"}, "values": {"mean_charges_e": {"Ca": 1.37, "Au": -2.31, "Al": -0.06}, "charges_of_unlike_sites_e": {"Al1": 0.32, "Al2": -0.02, "Al3": -0.02, "Al4": -0.99, "Al5": 0.63}, "mean_basin_volumes_Å3": {"Ca": 14.8, "Au": 32.8, "Al": 20.4}}, "ground_state": {"method": "r²SCAN", "program": "our DFT code", "energy_above_hull_meV_per_atom": 54, "magnetic_order": "none"}, "notes_on_the_results": {"notes": ["The remaining notes are on the crystal's structure and ground state.", "The crystal lies 54 meV per atom above another structure of this formula, one built by analogy with a form of Ca₂AuGa₇, in space group P4mm."]}, "run_times": {"this_property": ["Our DFT code, r²SCAN single point with Bader charges (10 atoms, 384 k-points): 61 s on 4 vCPUs (Intel Xeon)."]}}